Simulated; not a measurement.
{"formula": "C4H6MnO5", "space_group": "Pna2_1", "property": "relaxed structure and formation energy", "method": {"name": "r²SCAN+U+rVV10 (U = 1.7 eV on Mn)", "program": "dft", "known_error": "On molecular and organic crystals with hydrogen in our tests, none with a Hubbard U, it put 14 formation energies 0.1 eV per atom below their measured enthalpies, and made volumes 5% too small, on average. Its competing phases and elements may have used one too. Put on one zero, their energies agreed within 0.13 meV per atom in nine of ten, but about one magnetic run in fifty ended in another state."}, "notes": ["The hull is built from a list of measured and predicted phases of these elements, in the same method. Most of those were relaxed by a learned potential and then loosely by DFT, which in a few left the potential's cell as it was.", "The energies of the metals with a U, and of O₂, F₂ and Cl₂, each have a shift that is fitted to measured formation enthalpies.", "The formation energy leaves out zero-point energy, which matters with so much hydrogen.", "An organic compound can lie far above the hull and still keep, since its bonds change only over high barriers.", "The groups are judged by their atoms' distances, and leave out bonds to metals.", "A label such as H1 counts that element's sites, in the structure's order.", "The formation energy is relative to Mn's fitted energy, H₂ molecules, graphite and O₂'s fitted energy.", "Our list of phases has no other structure of this formula, so none was compared.", "In our tests on oxides of divalent Mn or Ni, the gap in r²SCAN with a U was mostly too narrow, by up to 1.8 eV.", "r²SCAN+U+rVV10 can choose the wrong magnetic order, or give one to a crystal that really has none."], "values": {"formation_energy_eV_per_atom": -0.934, "energy_above_hull_meV_per_atom": 92, "band_gap_eV": 3.65, "gap_is_direct": false, "least_direct_gap_eV": 3.71, "density_g_per_cm3": 2.0, "volume_Å3_per_atom": 9.8, "magnetic_order": "antiferromagnetic", "kind_of_order_is_decided_in_this_method": true, "net_moment_μB_per_formula_unit": 0.0, "covalent_groups_of_non_metals_per_formula_unit": {"C4H4O4": 1, "H2O": 1}, "dimensions_of_bonding": 3, "is_polar": true, "nearest_neighbours_Å": {"H–O": 0.98, "H–C": 1.09, "C–O": 1.25, "Mn–O": 2.11}, "neighbours": {"Mn": "6 O at 2.11 to 2.29 Å [MnO₆ octahedron, angles 57 to 104°]", "H1, H2, H4 and H5": "1 C at 1.09 Å", "H3": "1 O at 0.98 Å, facing 1 O at 1.80 Å (O–H···O 161°)", "H6": "1 O at 0.98 Å, facing 1 O at 1.74 Å (O–H···O 172°)", "C1 and C4": "2 O at 1.25 to 1.28 Å (119 to 121° apart) and 1 C at 1.51 to 1.53 Å", "C2": "1 H at 1.09 Å and 3 C (1 at 1.51, 1 at 1.53 and 1 at 1.55 Å)", "C3": "3 H at 1.09 Å and 1 C at 1.55 Å", "O1": "1 C at 1.28 Å and 2 Mn at 2.14 and 2.28 Å", "O2": "2 H at 0.98 Å (109° apart) and 1 Mn at 2.13 Å", "O3, O4 and O5": "1 C at 1.25 to 1.27 Å and 1 Mn at 2.11 to 2.29 Å (C–O–Mn 92 to 141°)"}, "lowest_mixture_of_other_formulas": [{"formula": "H2O", "space_group": "R-3", "share_of_atoms": 0.469, "formation_energy_eV_per_atom": -1.085, "structure_is_from": "the Materials Project"}, {"formula": "C", "share_of_atoms": 0.219}, {"formula": "MnCO3", "space_group": "R-3c", "share_of_atoms": 0.156, "formation_energy_eV_per_atom": -1.842, "structure_is_from": "the Materials Project"}, {"formula": "Mn(OH)2", "space_group": "P-3m1", "share_of_atoms": 0.156, "formation_energy_eV_per_atom": -1.465, "structure_is_from": "the Materials Project"}], "energy_above_that_mixture_meV_per_atom": 92}, "measured": ["Measured at an unlisted temperature: a = 8.206 Å, b = 8.206 Å and c = 9.382 Å (Déniz et al., CrystEngComm, 2014; COD 7214219). The relaxed volume is 0.7% smaller. In the measured cell, the relaxed fractional coordinates put every atom within 0.23 Å of its measured place.", "Measured: volume 9.87 Å³/atom (293 K, diffraction)."], "structure": {"cell": {"a": 8.054, "b": 8.24, "c": 9.45}, "sites": [["Mn", "4a", 0.2172, 0.2177, 0], ["H", "4a", -0.0042, 0.3563, 0.2389], ["H", "4a", 0.0302, 0.7528, 0.9839], ["H", "4a", 0.0027, 0.0441, 0.1573], ["H", "4a", 0.1566, 0.1815, 0.405], ["H", "4a", 0.1606, 0.3404, 0.5316], ["H", "4a", 0.1818, -0.0011, 0.2177], ["C", "4a", 0.0345, 0.4484, 0.8824], ["C", "4a", 0.0668, 0.4128, 0.3239], ["C", "4a", 0.0902, 0.2876, 0.4443], ["C", "4a", 0.2375, 0.4595, 0.2661], ["O", "4a", 0.029, 0.6507, 0.4713], ["O", "4a", 0.1205, 0.032, 0.1329], ["O", "4a", 0.1794, 0.0715, 0.82], ["O", "4a", 0.1855, 0.4354, 0.8515], ["O", "4a", 0.2052, 0.8752, 0.6648]], "relaxed_in": "r²SCAN+U+rVV10 (U = 1.7 eV on Mn)", "before_relaxation": {"source": "a measured one from the Crystallography Open Database", "space_group": "Pna2_1", "cell": {"a": 8.206, "b": 8.206, "c": 9.382}, "sites": [["Mn", "4a", 0.2015, 0.2088, 0], ["H", "4a", 0.0034, 0.3598, 0.2567], ["H", "4a", 0.0186, 0.7382, 0.9887], ["H", "4a", 0.021, 0.025, 0.1682], ["H", "4a", 0.1449, 0.1976, 0.4232], ["H", "4a", 0.1471, 0.3439, 0.5307], ["H", "4a", 0.183, 0.011, 0.2162], ["C", "4a", 0.0238, 0.4404, 0.8844], ["C", "4a", 0.0692, 0.4125, 0.3306], ["C", "4a", 0.0873, 0.2928, 0.4549], ["C", "4a", 0.2361, 0.4498, 0.2675], ["O", "4a", 0.0437, 0.6608, 0.4682], ["O", "4a", 0.1201, 0.0314, 0.1469], ["O", "4a", 0.1708, 0.0513, 0.8244], ["O", "4a", 0.1706, 0.424, 0.8528], ["O", "4a", 0.2196, 0.871, 0.6605]]}}, "notes_on_the_results": {"notes": ["DFT reaches this structure both by itself and after a learned potential has taken the relaxation's first steps. No distortion of lower symmetry was looked for, except any that an order of spins or orbitals brings, so the crystal may be unstable against one.", "Through its 6 O, Mn shares corners with 2 Mn (Mn–O–Mn 134°). That count leaves out C.", "The relaxed crystal is itself among the listed phases, and the Materials Project or the COD lists a sample in its space group.", "Occupations of the d shells' natural orbitals, out of 1 for each spin, with U = 1.7 eV on Mn: Mn, majority 1.00 × 2, 0.99 × 3 and minority 0.09, 0.07, 0.03, 0.02 × 2.", "The band gap is indirect, from the zone-boundary point k = (0.5, 0.5, 0) to Γ. The least direct gap lies at Γ. Here k is in the reciprocal axes of the conventional cell."]}, "run_times": {"relaxation_and_ground_state": ["The learned potential PET-OMat, first guess at the structure, which DFT may not use (64 atoms): 16 s on 4 vCPUs (Intel Xeon).", "r²SCAN+U+rVV10 single point, 16 runs (spin-polarised): from 16 s (64 atoms, 16 k-points, light settings) to 68 s (64 atoms, 72 k-points) on 16 vCPUs (AMD EPYC), summing to 9.1 min.", "r²SCAN+U+rVV10 relaxation, 2 runs (64 atoms, 3×3×3 k-mesh, spin-polarised): 90 s (11 steps) and 1.7 min (12 steps) on 16 vCPUs (AMD EPYC).", "r²SCAN+U+rVV10 single point with band energies, 2 runs (64 atoms, 72 k-points, spin-polarised): 83 s (bands at 10 k-points) and 2.8 min (bands at 57 k-points) on 16 vCPUs (AMD EPYC).", "Together these used 4.4 vCPU-hours."]}}